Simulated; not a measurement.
{"formula": "SrP2O6", "space_group": "P-1", "property": "relaxed structure and formation energy", "method": {"name": "r²SCAN", "program": "dft", "known_error": "On oxides and halides in our tests, it missed measured formation enthalpies by 0.07 eV per atom and volumes by 1% on average. Its competing phases and elements may have used any of our builds. Put on one zero, their energies agreed within 0.13 meV per atom in nine of ten, but about one magnetic run in fifty ended in another state."}, "notes": ["The hull is built from a list of measured and predicted phases of these elements, in the same method. Most of those were relaxed by a learned potential and then loosely by DFT, which in a few left the potential's cell as it was.", "A label such as P1 counts that element's sites, in the structure's order.", "The formation energy is relative to fcc Sr (ferromagnetic in r²SCAN, unlike the real metal; the moments lower that metal by about 8 meV per Sr atom), black P (measured enthalpies usually start from red P or else from white P, which lies higher) and O₂ molecules.", "The gap in r²SCAN is typically 20 to 30% too narrow, by our tests."], "caution": "Some of these results are doubtful; see the notes after them.", "structure": {"cell": {"a": 5.726, "b": 7.207, "c": 7.432, "alpha": 110.71, "beta": 111.33, "gamma": 94.04}, "sites": [["Sr", "2i", 0.2009, 0.3289, 0.1754], ["P", "2i", 0.1952, 0.3221, 0.6815], ["P", "2i", 0.2472, 0.9408, 0.7233], ["O", "2i", 0.0592, 0.9668, 0.8216], ["O", "2i", 0.0934, 0.8047, 0.4722], ["O", "2i", 0.1749, 0.4571, 0.8793], ["O", "2i", 0.3155, 0.4146, 0.5763], ["O", "2i", 0.3504, 0.1548, 0.7253], ["O", "2i", 0.4707, 0.8558, 0.7978]], "relaxed_in": "r²SCAN", "before_relaxation": {"source": "a calculated one from the Alexandria database", "space_group": "P-1", "cell": {"a": 5.839, "b": 7.299, "c": 7.445, "alpha": 101.64, "beta": 111.06, "gamma": 95.42}, "sites": [["Sr", "2i", 0.2468, 0.3817, 0.21], ["P", "2i", 0.1588, 0.2953, 0.67], ["P", "2i", 0.2414, 0.9089, 0.7257], ["O", "2i", 0.0475, 0.8839, 0.8097], ["O", "2i", 0.1156, 0.8111, 0.4839], ["O", "2i", 0.1206, 0.4066, 0.849], ["O", "2i", 0.2999, 0.4058, 0.5788], ["O", "2i", 0.3119, 0.13, 0.7276], ["O", "2i", 0.4824, 0.8424, 0.8031]]}}, "values": {"formation_energy_eV_per_atom": -2.702, "energy_above_hull_meV_per_atom": 34, "cohesive_energy_eV_per_atom": 5.55, "band_gap_eV": 6.07, "gap_is_direct": false, "least_direct_gap_eV": 6.17, "density_g_per_cm3": 3.13, "volume_Å3_per_atom": 14.45, "magnetic_order": "none", "dimensions_of_bonding": 3, "is_polar": false, "nearest_neighbours_Å": {"P–O": 1.47, "Sr–O": 2.37}, "neighbours": {"Sr": "7 O at 2.37 to 2.77 Å", "P1 and P2": "4 O at 1.47 to 1.61 Å", "O1, O3 and O4": "1 P at 1.49 to 1.50 Å and 2 Sr at 2.52 to 2.77 Å", "O2 and O5": "2 P at 1.60 to 1.61 Å (129 to 135° apart)", "O6": "1 P at 1.47 Å and 1 Sr at 2.37 Å"}, "lowest_mixture_of_other_formulas": [{"formula": "Sr2P6O17", "space_group": "P2_1", "share_of_atoms": 0.556, "formation_energy_eV_per_atom": -2.573, "structure_is_from": "the Materials Project"}, {"formula": "Sr3P4O13", "space_group": "P-1", "share_of_atoms": 0.444, "formation_energy_eV_per_atom": -2.894, "structure_is_from": "the Materials Project"}], "energy_above_that_mixture_meV_per_atom": 14}, "measured": ["Measured on Sr(PO3)2 (amorphous): density 3.2 g/cm³.", "Measured on Sr(PO3)2 (amorphous): density 3.2 g/cm³ (metaphosphate glass).", "Measured on Sr(PO3)2 (phase not stated): formation enthalpy -587.5 kcal/mol, or -2.831 eV/atom (derived from vapour pressure data, Knudsen effusion).", "Measured on Sr(PO3)2 (phase not stated): formation enthalpy -587.5 kcal/mol (derived from vapour pressure data, Knudsen effusion).", "Measured on Sr(PO3)2 (amorphous): optical gap 6.8 eV (VUV transmission edge).", "Measured on Sr(PO3)2 (amorphous): optical gap 6.8 eV (metaphosphate glass, thin sample, edge at 180 nm, VUV transmission edge).", "Measured on SrP2O6 (P21/c): volume 13.76 Å³/atom (diffraction)."], "notes_on_the_results": {"notes": ["DFT reaches this structure both by itself and after a learned potential has taken the relaxation's first steps. No distortion of lower symmetry was looked for, except any that an order of spins or orbitals brings, so the crystal may be unstable against one.", "The crystal's relaxation moved far from the starting structure.", "Through its 7 O, Sr shares edges with 3 Sr, and corners with 7 P. Through its 4 O, P1 shares corners with 4 Sr and 2 P (P–O–P 129 to 135°). Through its 4 O, P2 shares corners with 3 Sr and 2 P (P–O–P 129 to 135°).", "The crystal lies 34 meV per atom above another structure of this formula, a measured one (COD 8104077) in space group P2_1/c. That structure has a formation energy of −2.736 eV per atom and 13.9 Å³ per atom, and is listed with 72 atoms in its primitive cell. On its own mesh of k-points, that structure's gap is 6.3 eV in r²SCAN.", "No moments survive from a start with parallel spins.", "The band gap is indirect, from the zone-boundary point k = (0.5, 0, 0) to Γ. The least direct gap lies at Γ. Here k is in the reciprocal axes of the conventional cell."]}, "run_times": {"relaxation_and_ground_state": ["The learned potential PET-MAD, first guess at the structure, which DFT may not use (18 atoms): 21 s on 4 vCPUs (Intel Xeon).", "r²SCAN single point, 3 runs (18 atoms): from 8 s (36 k-points, spin-polarised) to 13 s (175 k-points) on 16 vCPUs (AMD EPYC), summing to 30 s.", "r²SCAN relaxation, 3 runs (18 atoms, 36 k-points): from 7 s (2 steps) to 16 s (12 steps) on 16 vCPUs (AMD EPYC), summing to 31 s.", "r²SCAN single point with band energies, 2 runs (18 atoms, 36 k-points): 10 s (bands at 29 k-points) and 12 s (bands at 155 k-points) on 16 vCPUs.", "Together these used 24 vCPU-minutes."]}}